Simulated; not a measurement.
{"formula": "Ac4PdO7", "space_group": "C2/m", "property": "band gap", "method": {"name": "HSE06, without phonons or spin–orbit coupling, but for the values that name the coupling", "program": "dft", "known_error": "We have no test on such crystals, and in our tests on nine compounds of Pd, Pt or Ir without moments, none an oxide, fluoride or chloride, HSE06 missed the measured gap by 0.3 eV on average, either way."}, "notes": ["HSE06's band edges were sought on its k-mesh, at points where the ground state's bands lie at or near their edges, and where its own levels pointed to a narrower gap. So a place that symmetry doesn't fix is usually taken from those bands, and is only rough.", "The change that spin–orbit coupling makes to the gap is from HSE06 made self-consistent with it.", "Coordinates of k are in the reciprocal axes of the conventional cell."], "values": {"band_gap_eV": 1.94, "gap_type": "indirect", "valence_top_at": "near k = (0.11, 0.48, 0)", "conduction_bottom_at": "zone-boundary point k = (1, 0, −0.5)", "least_direct_gap_eV": 2.24, "least_direct_gap_at": "zone-boundary point k = (1, 0, −0.5)", "band_gap_with_spin_orbit_eV": 1.9, "least_direct_gap_with_spin_orbit_eV": 2.18}, "structure": {"cell": {"a": 13.926, "b": 4.163, "c": 9.623, "beta": 132.91}, "sites": [["Pd", "2a", 0, 0, 0], ["Ac", "4i", 0.2539, 0, 0.8454], ["Ac", "4i", 0.4173, 0, 0.6183], ["O", "2b", 0, 0.5, 0], ["O", "4i", 0.0855, 0, 0.8924], ["O", "4i", 0.2049, 0, 0.556], ["O", "4i", 0.3683, 0, 0.3036]], "relaxed_in": "r²SCAN", "starting_structure": "a calculated one from the Alexandria database"}, "ground_state": {"method": "r²SCAN", "program": "dft", "energy_above_hull_meV_per_atom": 0, "band_gap_eV": 0.55, "band_gap_with_spin_orbit_eV": 0.54, "magnetic_order": "none"}, "run_times": {"this_property": ["HSE06 single point with band energies (12 atoms, 81 k-points, bands at 7 k-points): 26 s on 32 vCPUs (AMD EPYC).", "HSE06 single point with band energies (12 atoms, 24 k-points, bands at 2 k-points): 18 s on 16 vCPUs (AMD EPYC).", "HSE06+SOC single point with band energies (12 atoms, 24 k-points, bands at 2 k-points): 12 min on 32 vCPUs (AMD EPYC).", "Together these used 6.8 vCPU-hours."]}}